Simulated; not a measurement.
{"formula": "ErCrTeO6", "space_group": "P-31c", "property": "dielectric response", "method": {"name": "r²SCAN+U (U = 1 eV on Cr) finite displacements for the vibrations and the Born charges, by forces and Berry phases, and HSE06 perturbation theory for the electronic permittivity, at 0 K, in its magnetic order and averaged over that order's domains", "program": "our DFT code", "known_error": "In our tests of this method on magnetic insulators in which HSE06 gave a value, most of them with a U, the electronic permittivity was typically 5% from the measured one (12 crystals, whose mean errors reached 10%), and the static one typically 7% (15, many measured at room temperature, whose mean errors reached 21%), but no tested crystal had 4f in the core."}, "notes": ["The indices and the reflectance, at normal incidence, hold well below the gap and above the vibrations, and the polarisability is by Clausius and Mossotti's relation. A single permittivity is a mean over directions, and the single index and the reflectance follow from the mean electronic permittivity. The principal indices are listed lowest first, and the birefringence is their spread.", "Tensors have x along a and y in the plane of a and b, and a Born tensor is that of the atom at its site's listed position, with a row for each direction of the field.", "The listed frequencies are harmonic, at Γ and transverse, with each degenerate set given once. Stability away from Γ wasn't calculated.", "The values leave out spin–orbit coupling.", "The remaining notes are on the crystal's structure and ground state.", "Er is calculated as trivalent, with its 4f electrons held in the core, so their moment and levels are left out. Its PAW file is pslibrary's, regenerated with an added f projector that was set by agreement with VASP.", "In our tests on oxides, the gap in r²SCAN with a U missed measured ones by 0.5 eV on average, and was about as often too wide as too narrow.", "The ground state's values with spin–orbit coupling are our DFT code's without it, plus the changes that VASP finds in r²SCAN+U, since our DFT code can't add it with our PAW files that hold 4f electrons in the core.", "r²SCAN+U can choose the wrong magnetic order, or give one to a crystal that really has none."], "caution": "Some of these results are doubtful; see the notes after them.", "structure": {"cell": {"a": 5.108, "c": 9.597}, "sites": [["Er", "2b", 0, 0, 0], ["Cr", "2c", "1/3", "2/3", 0.25], ["Te", "2d", "2/3", "1/3", 0.25], ["O", "12i", 0.009, 0.3633, 0.639]], "relaxed_in": "r²SCAN+U (U = 1 eV on Cr)", "starting_structure": "a calculated one from the Materials Project"}, "values": {"static_permittivity": 11.7, "electronic_permittivity": 3.82, "ionic_permittivity": 7.92, "refractive_index": 1.95, "principal_refractive_indices": [1.847, 2.005, 2.005], "birefringence": 0.158, "reflectance_below_the_gap": 0.104, "electronic_polarisability_Å3_per_formula_unit": 12.5, "static_permittivity_tensor": [[12.3, 0, 0], [0, 12.3, 0], [0, 0, 10.6]], "electronic_permittivity_tensor": [[4.02, 0, 0], [0, 4.02, 0], [0, 0, 3.41]], "born_charges_e": [{"site": "Er", "mean": 4.32, "tensor": [[4.05, -0.14, 0], [0.14, 4.05, 0], [0, 0, 4.86]]}, {"site": "Cr", "mean": 2.94, "tensor": [[3.41, 0, 0], [0, 3.41, 0], [0, 0, 1.99]]}, {"site": "Te", "mean": 5.06, "tensor": [[5.61, 0, 0], [0, 5.61, 0], [0, 0, 3.95]]}, {"site": "O", "mean": -2.05, "tensor": [[-2.31, -0.21, 0.39], [-0.11, -2.05, -0.6], [0.37, -0.72, -1.8]]}], "infrared_active_frequencies_cm-1": [108, 146, 147, 217, 229, 292, 337, 378, 475, 504, 527, 587, 612, 667], "permittivity_that_each_adds": [0.1, 2.1, 1.56, 0.07, 0.07, 0.09, 0.92, 0.0, 1.56, 0.45, 0.32, 0.15, 0.37, 0.16], "other_optical_frequencies_cm-1": [114, 150, 174, 213, 271, 332, 356, 357, 386, 391, 491, 513, 546, 587, 593, 612, 682, 715, 723, 748], "highest_polar_longitudinal_frequency_cm-1": 750}, "ground_state": {"method": "r²SCAN+U", "program": "our DFT code", "energy_above_hull_meV_per_atom": 0, "magnetic_order_without_4f_moments": "antiferromagnetic"}, "notes_on_the_results": {"notes": ["Perturbation theory here doesn't take r²SCAN with spin, so the electronic permittivity is HSE06's, on the same structure. The field's k-mesh was a little too coarse. So HSE06's response is corrected by half of the change that PBEsol+U shows from that mesh to a converged one, since HSE06's electronic permittivity changed by about that share in our tests. Uncorrected, the mean electronic permittivity is 3.77.", "Of the 7.92 that the ions add to the mean permittivity, 2.10 comes from the vibration at 146 cm⁻¹ (kinetic energy 62% Er, 17% Te and 15% O), 1.56 from that at 475 cm⁻¹ (82% O and 16% Cr) and 1.56 from that at 147 cm⁻¹ (54% Er and 33% O). The polar vibrations' mean frequency, weighted by what each adds and taken over inverse squares, is 201 cm⁻¹.", "The lowest optical vibration's kinetic energy is 98% Er, and the highest one's 80% O and 12% Te.", "The structure's symmetry forbids piezoelectricity.", "For comparison, the crystal was relaxed again and calculated wholly in PBEsol, with a U of 2.8 eV on Cr. Its volume there is 0.3% smaller. Its gap on the k-mesh is then 2.58 eV. That gives a mean electronic permittivity of 4.46 and a static one of 12.9, with the lowest vibration at 106 cm⁻¹. That relaxation, and any run in PBEsol with phonons or Berry phases, count in this record's times, but not in its values.", "The remaining notes are on the crystal's structure and ground state.", "Learned potentials relaxed some other structures of this formula and put them higher, and DFT didn't calculate them, so one may still be lower."]}, "run_times": {"this_property": ["Our DFT code, r²SCAN+U finite-difference Γ-point phonons with their ground state (36 atoms, 24 k-points, spin-polarised): 29 min on 16 vCPUs (AMD EPYC).", "Our DFT code, r²SCAN+U single point with Berry-phase polarisation, 28 runs (36 atoms, 45 k-points, spin-polarised): 27 to 78 s each on 16 vCPUs, summing to 23 min.", "Our DFT code, HSE06 single point (36 atoms, 6 k-points, spin-polarised): 3.5 min on 16 vCPUs (AMD EPYC).", "Our DFT code, HSE06 DFPT permittivity and Born charges with their ground state (36 atoms, 6 k-points, spin-polarised): 25 min on 32 vCPUs (AMD EPYC).", "Our DFT code, PBEsol+U single point (36 atoms, 24 k-points, spin-polarised): 61 s on 4 vCPUs (AMD EPYC).", "Our DFT code, PBEsol+U single point, 2 runs (36 atoms, 90 k-points, spin-polarised): 44 to 45 s each on 16 vCPUs (AMD EPYC).", "Our DFT code, PBEsol+U single point with band energies, 5 runs (36 atoms, 90 k-points, spin-polarised): from 31 s (bands at 10 k-points) to 69 s (bands at 47 k-points) on 16 vCPUs (AMD EPYC), summing to 4.0 min.", "Our DFT code, PBEsol+U DFPT permittivity and Born charges with their ground state, 2 runs (36 atoms, spin-polarised): 1.9 min (6 k-points) and 11 min (45 k-points, 96-point k-mesh for the field's response in a reduced basis) on 16 vCPUs (AMD EPYC).", "Our DFT code, PBEsol+U relaxation (36 atoms, 24 k-points, spin-polarised, 5 steps): 69 s on 16 vCPUs (AMD EPYC).", "Our DFT code, PBEsol+U DFPT Γ-point phonons, permittivity and Born charges with their ground state (36 atoms, 45 k-points, 96-point k-mesh for the field's response in a reduced basis, spin-polarised): 82 min on 16 vCPUs (AMD EPYC).", "Together these used 55 vCPU-hours."]}}